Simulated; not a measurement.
{"formula": "HgCdTe2", "space_group": "R3m", "property": "Bader charges", "method": {"name": "r²SCAN+rVV10, with Bader's analysis of the density", "program": "our DFT code", "known_error": "In our tests on over 100 crystals, our DFT code's and VASP's mean charges of an element differed by 0.01 e in the median, and by about 0.3 e at most, in perchlorates, where our DFT code's match a calculation with all the electrons."}, "notes": ["Sites are numbered by element in the order of the structure's list, and are given only where an element's atoms differ by 0.05 e or more.", "A Bader charge is not an oxidation state: in a salt it's usually smaller, and in an alloy it also counts how the atoms share the space.", "Our own script averages the atoms' charges, and gives any maximum of the density on a bond between two like atoms of a non-metal or metalloid to those atoms.", "The values leave out spin–orbit coupling.", "The remaining notes are on the crystal's structure and ground state.", "With spin–orbit coupling a gap in r²SCAN+rVV10 is usually too narrow, so it needn't be nearer the real one than the gap without."], "caution": "The crystal's structure or ground state is in some doubt; see the notes after the results.", "structure": {"cell": {"a": 4.615, "c": 22.559}, "sites": [["Hg", "3a", 0, 0, 0], ["Cd", "3a", 0, 0, 0.4996], ["Te", "3a", 0, 0, 0.1254], ["Te", "3a", 0, 0, 0.6249]], "relaxed_in": "r²SCAN+rVV10", "starting_structure": "a calculated one from the Materials Project"}, "values": {"mean_charges_e": {"Hg": 0.18, "Cd": 0.6, "Te": -0.39}, "charges_of_unlike_sites_e": {"Te1": -0.5, "Te2": -0.28}, "mean_basin_volumes_Å3": {"Hg": 29.9, "Cd": 24.7, "Te": 42.0}}, "ground_state": {"method": "r²SCAN+rVV10", "program": "our DFT code", "energy_above_hull_meV_per_atom": 4, "magnetic_order": "none"}, "notes_on_the_results": {"notes": ["The remaining notes are on the crystal's structure and ground state.", "In r²SCAN+rVV10, a gap as narrow as this crystal's is often half the real one, or less."]}, "run_times": {"this_property": ["Our DFT code, r²SCAN+rVV10 single point with Bader charges (4 atoms, 256 k-points): 8 s on 4 vCPUs (AMD EPYC)."]}}